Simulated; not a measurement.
{"formula": "AgCoIrO6", "space_group": "P-31c", "property": "band gap", "method": {"name": "HSE06, without phonons or spin–orbit coupling", "program": "dft", "known_error": "In our tests HSE06 left no gap in two magnets that are measured to have one of about 1 eV or more."}, "notes": ["The calculation keeps the crystal's symmetry, so it could miss a gap that needs orbitals or charges to order, or atoms to pair.", "Spin–orbit coupling, which is left out, can open a gap in a partly filled 4d or 5d shell.", "An atomic sphere holds only a third to three quarters of a 4d or 5d ion's spin.", "The remaining notes are on the crystal's structure and ground state.", "The magnetic orders were compared without spin–orbit coupling, which is strong on Ir, and can change which is lowest.", "r²SCAN+U can choose the wrong magnetic order, or give one to a crystal that really has none."], "caution": "Some of these results are doubtful; see the notes after them.", "structure": {"cell": {"a": 4.995, "c": 9.121}, "sites": [["Ag", "2b", 0, 0, 0], ["Co", "2c", "1/3", "2/3", 0.25], ["Ir", "2d", "2/3", "1/3", 0.25], ["O", "12i", 0.0034, 0.3752, 0.1362]], "relaxed_in": "r²SCAN+U (U = 2.3 eV on Co)", "starting_structure": "a calculated one from the Alexandria database"}, "values": {"band_gap_eV": 0.0, "sizes_of_the_largest_moments_within_atomic_spheres_μB": {"Ir": 0.83, "O": 0.33, "Ag": 0.32, "Co": 0.15}}, "ground_state": {"method": "r²SCAN+U", "program": "dft", "energy_above_hull_meV_per_atom": 89, "band_gap_eV": 0.0, "band_gap_with_spin_orbit_eV": 0.0, "magnetic_order": "antiferromagnetic", "kind_of_order_is_decided_in_this_method": false}, "notes_on_the_results": {"notes": ["HSE06's run for the gap ends with other moments than the ground state's: the moment on one Ag goes from 0.00 to 0.32 μB.", "The remaining notes are on the crystal's structure and ground state.", "The magnetic order is undecided, since the lowest states are too close to rank with confidence.", "In its magnetic order, a distortion shifts atoms by up to 0.02 Å, which is averaged out in the structure that is given.", "The crystal comes out as a metal with its U, which suits insulators: a U favours moments, and an order of charges or orbitals that would open a gap can be missed."]}, "run_times": {"this_property": ["HSE06 single point with band energies, 2 runs (36 atoms, 54 k-points, bands at 17 k-points, spin-polarised): 12 to 15 min each on 32 vCPUs (Intel Xeon).", "PBEsol+U single point, 4 runs (36 atoms, 12 k-points, spin-polarised): 31 to 55 s each on 4 vCPUs (Intel Xeon), summing to 2.7 min.", "PBEsol+U search for the lowest filling of the orbitals (36 atoms, 12 k-points, spin-polarised, light settings): 22 min on 4 vCPUs (Intel Xeon).", "Together these used 16 vCPU-hours."]}}